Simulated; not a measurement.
{"property": "binding energies and charge levels of a defect pair", "host": "zinc-blende AlAs", "formula": "AlAs", "space_group": "F-43m", "defect": "Be on a site of Al next to O on a site of As", "symbol": "Be_Al–O_As", "method": "The defects' values and the gaps are calculated by DFT, and not measured. The main ones are the hybrid HSE06's, with r²SCAN's beside them where those were obtained. The program is the DFT code, a plane-wave PAW code, at 420 eV, with one mean-value k-point in each supercell. In every functional the cell is held at r²SCAN's lattice, and the host's sites and the distances between them are r²SCAN's. At each charge r²SCAN relaxed many starts in the small cell (sites, bonds made or broken, spins and random moves), and the best of those in the main cell. HSE06 then relaxed the best few at the charges that might be stable, with further starts where a carrier might settle on one atom. In the main cell the lowest states' energies add r²SCAN's change from that k-point to a 2×2×2 mesh. Charged cells have Kumagai and Oba's correction (Phys. Rev. B 89, 195205), by our own code, with the static permittivity. Band edges are the perfect crystal's in the same functional, a hybrid's from a coarse mesh plus r²SCAN's change to a fine one, and they aren't shifted to the measured gap. As a check of the size, r²SCAN's lowest structures were relaxed again in the large cell. There is no spin–orbit coupling, dispersion term or vibrational energy. Each run's spin is collinear and fixed. Open shells with no net spin were tried only on dangling bonds in a covalent crystal, or where some moments had turned over by themselves. Holes on separate anions were mostly tried only with parallel spins, so their net spin is undecided.", "known_error": "Against 60 measured levels of pairs, most of them in Si and none a deep one in an oxide, this method's HSE06 missed by 0.09 eV on average and by at most 0.42, so close levels or spins may be in the wrong order, and 14 of the 60 came out metastable or at or beyond a band's edge. Against 18 measured binding energies HSE06 missed by 0.21 eV on average and by at most 0.74, nearly always binding too strongly. Other functionals' values weren't checked against measurements. Levels in wide-gap oxides and nitrides are probably less sure, since they move with the share of exact exchange. The large cell moved about 95% of r²SCAN's levels and bindings by 0.09 eV or less, though it tends to move a layered host's further. Searching 61 defects again, with three times the random moves, found a lower state in HSE06 for 5 of them, by 0.2 to 0.5 eV, and at 7 of 183 stable charges.", "definitions": "The two parts are nearest neighbours of their kinds of site, and an interstitial lies beside its partner or on an atom beside it. A binding energy is the separate parts' energy less the pair's, so it's positive where they attract. At a fixed charge the parts share it in the cheapest way that their counted states allow, which may leave a hole (h⁺) or an electron (e⁻) to the crystal. At a given Fermi level each has its own stable charge, and electrons come and go at that level. A neutral defect is the lowest of its neutral state and its charged ones with their carriers given to the crystal, at the band's edge or self-trapped. Each charge has the lowest sites, shape and spin that were found for it, so a level may join states on unlike sites. Levels are thermodynamic. Stable charges, structures and unlabelled values are HSE06's. A level at or just beyond an edge is of a localised state, and may lie inside the real gap, above all where HSE06's is too narrow. Another functional's values are for the same charges, from its own valence band, and may lie outside its own gap. They're left out where no such state was obtained in it, or its lowest isn't counted. A state isn't counted if a carrier has over 30% of its weight spread on the far half of the atoms, so shallow, hydrogen-like levels are missing, and such a donor or acceptor shows as charged across the gap. Nor is one in which the host breaks down at an extreme charge, by joining its anions with more holes than the parts bring or by further atoms leaving their sites, though most that have a milder charge's shape do count, as do most pairs with v_O at +2. Such states weren't searched in full. A state's energy is its cell's less the perfect cell's, with its electrons exchanged at the valence band's top and no reservoir for its atoms. Its nearest atoms are in Å from its middle. An atom's moment is the spin in its share of the cell, which can be a neighbour's dangling bond's. A small v is a vacancy.", "notes_with_values_in_HSE06_unless_they_name_another_method": ["Some of these results are doubtful; see the notes after them."], "band_gap_eV": {"HSE06": 2.09, "r2SCAN": 1.82}, "binding_energies": {"at_fixed_charge": [{"reaction": "Be_Al(-1) + O_As(+1) → Be_Al–O_As(0)", "binding_eV": {"HSE06": 1.05, "r2SCAN": 1.08, "r2SCAN_in_the_large_cell": 1.09}}], "by_fermi_level_in_HSE06": [{"fermi_level": "the valence band's top", "reaction": "Be_Al(-1) + O_As(+1) → Be_Al–O_As(0)", "binding_eV": {"HSE06": 1.05}}, {"fermi_level": "mid-gap", "reaction": "Be_Al(-1) + O_As(+1) → Be_Al–O_As(0)", "binding_eV": {"HSE06": 1.05}}, {"fermi_level": "the conduction band's bottom", "reaction": "Be_Al(-1) + O_As(-1) → Be_Al–O_As(0) + 2 e⁻", "binding_eV": {"HSE06": -0.27}}], "between_neutral_defects_in_HSE06": {"binding_eV": {"HSE06": 2.47}, "with_their_carriers_in_the_crystal": ["Be_Al(-1)"]}, "further_apart_in_r2SCAN": {"charge": 0, "about": "Some pairings beyond nearest neighbours, on the nearest pair's kinds of site, each relaxed once at its spin, with no search. A negative energy means that it's bound more strongly.", "pairings": [{"sites_apart_Å": 4.71, "energy_above_the_nearest_pair_eV": {"r2SCAN": 0.74}}]}}, "stable_charges_in_HSE06": [0], "charge_transition_levels": [], "levels_at_or_just_beyond_an_edge_in_HSE06": [{"transition": "(0/-2)", "above_valence_band_eV": {"HSE06": 2.11, "r2SCAN": 1.9, "r2SCAN_in_the_large_cell": 1.89}, "below_conduction_band_in_HSE06_eV": -0.02}], "parts_alone": {"Be_Al": {"stable_charges_in_HSE06": [-1], "charge_transition_levels": []}, "O_As": {"stable_charges_in_HSE06": [1, 0, -1], "charge_transition_levels": [{"transition": "(+1/0)", "above_valence_band_eV": {"HSE06": 1.42, "r2SCAN": 1.16, "r2SCAN_in_the_large_cell": 1.15}, "below_conduction_band_in_HSE06_eV": 0.67}, {"transition": "(0/-1)", "above_valence_band_eV": {"HSE06": 1.43, "r2SCAN": 1.27, "r2SCAN_in_the_large_cell": 1.27}, "below_conduction_band_in_HSE06_eV": 0.66}]}}, "states": [{"method": "HSE06, with r²SCAN's change to the finer mesh in its energy", "charge": 0, "stable_for_fermi_levels_eV": [0.0, 2.09], "net_spin_μB": 0, "structure": "One O lies 0.61 Å from a 4-fold site of As, with 3 Al at 1.92 Å. One Be lies 0.62 Å from a 4-fold site of Al, with 3 As at 2.20 to 2.21 Å. Those two atoms are 3.69 Å apart.", "energy_eV": {"HSE06": 4736.127}, "of_which_Kumagai_Oba_correction_eV": 0, "nearest_atoms": ["O -1.07 -1.06 1.06", "Be 1.07 1.06 -1.06", "Al -1.98 -1.98 -0.35", "Al -1.98 0.35 1.98", "Al 0.35 -1.98 1.98", "As 2.08 -0.61 -2.08", "As 2.08 2.08 0.61", "As -0.61 2.08 -2.08"]}, {"method": "HSE06, with r²SCAN's change to the finer mesh in its energy", "charge": -1, "stable_for_fermi_levels_eV": null, "net_spin_μB": 1, "structure": "One Be lies 0.54 Å from a 4-fold site of Al, with 3 As at 2.21 Å. One O lies 0.60 Å from a 4-fold site of As, with 3 Al at 1.90 Å. Those two atoms are 3.60 Å apart. No atom near it has a moment of 0.1 μB.", "energy_eV": {"HSE06": 4738.378}, "of_which_Kumagai_Oba_correction_eV": 0.163}, {"method": "HSE06, with r²SCAN's change to the finer mesh in its energy", "charge": -2, "stable_for_fermi_levels_eV": null, "net_spin_μB": 0, "structure": "One Al lies between the sites, with 1 O at 1.92 Å, 3 As at 2.63 to 2.88 Å, 2 Al at 2.72 to 3.16 Å and 1 Be at 3.03 Å. One O lies 0.88 Å from a 4-fold site of As, with 1 Be at 1.63 Å and 2 Al at 1.82 to 1.92 Å. One Be lies 0.55 Å from a 4-fold site of Al, with 1 O at 1.63 Å and 3 As at 2.28 to 2.58 Å. A 4-fold site of Al is empty, 1.04 Å from the Al, 2.68 Å from the O and 3.72 Å from the Be.", "energy_eV": {"HSE06": 4740.349}, "of_which_Kumagai_Oba_correction_eV": 0.567}], "search": {"charges_tried": [-4, -3, -2, -1, 0, 1, 2], "r2SCAN_relaxations_in_the_small_cell": 384, "r2SCAN_relaxations_in_the_main_cell": 27, "HSE06_relaxations": 10}, "host_crystal": {"lattice": "relaxed in r²SCAN", "primitive_cell_Å": ["2.8390 -2.8390 0.0000", "-2.8390 0.0000 -2.8389", "2.8390 2.8390 0.0000"], "atoms_Å": ["Al 0.0000 0.0000 0.0000", "As 1.4195 -1.4195 -1.4195"], "static_permittivity_in_r2SCAN_xx_yy_zz": [10.2, 10.2, 10.2], "supercells": {"small": {"atoms": 64, "nearest_image_Å": 11.4}, "main": {"atoms": 216, "nearest_image_Å": 17.0, "matrix": [[-3, -6, -3], [-3, 0, 3], [-3, 0, -3]], "k_point": [0.23, -0.23, -0.25]}, "large": {"atoms": 512, "nearest_image_Å": 22.7}}}, "notes_on_the_results": {"notes_with_values_in_HSE06_unless_they_name_another_method": ["Be_Al–O_As(-2) has more of the host's atoms off their sites than at 0, so its further carriers may be held by the rearranged host as much as by the defect."]}, "run_times": ["search of many r²SCAN relaxations, four at a time, in the small cell, 11 runs (64 atoms): 402 to 1,436 s each on 16 vCPUs (AMD EPYC).", "r²SCAN relaxation, in the main cell, 29 runs: 5 to 13 s each on one H100.", "HSE06 band edges, in the primitive cell (2 atoms): 7 s on 32 vCPUs (AMD EPYC).", "r²SCAN band edges, in the primitive cell, 2 runs (2 atoms): 5 to 24 s each on 32 vCPUs (AMD EPYC).", "HSE06 relaxation, in the main cell, 11 runs: 11 to 36 s each on one H100.", "r²SCAN single point, in the main cell on 2×2×2 k-points, 13 runs: 8 to 16 s each on one H100.", "r²SCAN single point, in the main cell, 5 runs: 4 to 6 s each on one H100.", "r²SCAN relaxation, in the large cell, 3 runs: 11 to 17 s each on one H100."]}